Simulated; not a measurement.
{"formula": "FeVO4", "space_group": "P2/c", "property": "band gap and magnetic moments under pressure", "method": {"name": "r²SCAN+U (U = 2.5 eV on Fe and 1 eV on V), from cells of slightly less and more volume with the shape and atoms relaxed, at 0 K", "program": "dft", "known_error": "In our tests of r²SCAN on nine mostly stiff crystals without moments, the gap's dE/d ln V was on average 1.0 eV from the measured one and its dE/dP 7 meV per GPa, though a soft crystal's error per GPa can be many times that, and those tests say nothing of a magnet's slopes."}, "notes": ["The remaining notes are on the crystal's structure and ground state.", "In our tests on oxides, the gap in r²SCAN with a U missed measured ones by 0.5 eV on average, and was about as often too wide as too narrow.", "r²SCAN+U can choose the wrong magnetic order, or give one to a crystal that really has none."], "caution": "Some of these results are doubtful; see the notes after them.", "values": {"gap_slope_with_pressure_meV_per_GPa": -3.9, "gap_slope_with_log_volume_eV": 0.78, "least_direct_gap_slope_with_log_volume_eV": null, "log_moment_slope_with_log_volume": 0.11, "hydrostatic_bulk_modulus_GPa": 201}, "measured": ["Measured: bulk modulus 174 GPa (high-pressure powder XRD)."], "structure": {"cell": {"a": 4.504, "b": 5.512, "c": 4.796, "beta": 90.55}, "sites": [["Fe", "2e", 0, 0.1818, 0.25], ["V", "2f", 0.5, 0.6808, 0.25], ["O", "4g", 0.242, 0.124, 0.597], ["O", "4g", 0.28, 0.389, 0.0636]], "relaxed_in": "r²SCAN+U (U = 2.5 eV on Fe and 1 eV on V)", "starting_structure": "a calculated one from the Open Quantum Materials Database"}, "ground_state": {"method": "r²SCAN+U", "program": "dft", "energy_above_hull_meV_per_atom": 31, "band_gap_eV": 1.85, "magnetic_order": "antiferromagnetic"}, "notes_on_the_results": {"notes": ["With 2% less and more volume (steps of 0.02 in ln V), and the shape and atoms relaxed, in the same magnetic order, the pressure changes by +4.23 and −3.80 GPa, which is a bulk modulus of 201 GPa. Each 1% of volume changes a by 0.31%, b by 0.44% and c by 0.25%, and the angles too.", "The r²SCAN+U gap changes by −16 meV when squeezed and by +15 meV when stretched, so dE/d ln V is 0.78 eV and dE/dP is −3.9 meV per GPa.", "The least direct gap changes by −1 meV when squeezed and by −9 meV when stretched. Those make no single slope. The squeezed side alone gives a dE/d ln V of 0.03 eV and the stretched side −0.47, and neither counts as a result.", "The integral of the spin density's size, which is 0.79 μB per atom, changes by −0.23% when squeezed and by +0.22% when stretched, so d ln m/d ln V is 0.11.", "In this method a strain lowers the structure's energy, so it is mechanically unstable, and these results are for it with its symmetry kept.", "A slope of under 1 eV in the volume is within the method's error, so even its sign is unsure.", "The remaining notes are on the crystal's structure and ground state.", "Another structure of this formula, a measured one (COD 1525160) in space group P-1, lies 30 meV per atom below the crystal."]}, "run_times": {"this_property": ["r²SCAN+U relaxation in a fixed cell, 9 runs (24 atoms, 168 k-points, spin-polarised): from 30 s (4 steps) to 93 s (6 steps) on 16 vCPUs (AMD EPYC), summing to 9.4 min.", "r²SCAN+U single point with band energies, 3 runs (24 atoms, 168 k-points, bands at 45 k-points, spin-polarised): 21 to 27 s each on 16 vCPUs (AMD EPYC), summing to 73 s.", "Together these used 2.8 vCPU-hours."]}}